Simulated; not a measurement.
{"property": "how strain changes a hop's barrier", "host": "rock-salt MgO", "formula": "MgO", "defect": "an interstitial C", "symbol": "C_i", "method": "Plane-wave PAW DFT, in a supercell of 160 sites with one k-point away from Γ, Gaussian smearing of 0.01 eV and no symmetry, at 0 K and without vibrations, dispersion or spin–orbit coupling. The starts are the lowest form and the highest saddle of the lowest path for long-range travel that a search with elastic bands had found in r²SCAN, without strain and with an older build. r²SCAN relaxed the atoms to 0.005 eV/Å without strain, and to 0.01 at each strain of the series. The saddle, to twice those forces, came from a minimum-mode search that tested its curvature and order once but not its ends, and was mostly followed by relaxations across that mode and our own Newton steps along it. HSE06 and PBEsol each moved the atoms again, without strain. Each method has its own lattice and elastic constants, and its cutoff's middle is 570 eV in r²SCAN, 510 eV in HSE06 and 510 eV in PBEsol. Each relaxed cell was searched for lower electronic states, with an open shell's net spin held. A strained one starts from the unstrained structure and magnetic order, so another form may come lower under strain. Dipoles come from the stress less the perfect supercell's, averaged over the defect's own symmetry.", "known_error": "This kind missed its check against measurements. The main methods missed five measured migration volumes, all small, by 93% of their mean size on average. Only one was in a host with a gap, germanium, where r²SCAN has the right sign but over twice the size. No saddle's anisotropy was checked. A migration volume can depend on the supercell's size, mostly in oxides and Ge. In r²SCAN a larger supercell changed 13 of 77 migration volumes by over 10% and 0.5 Å³, with a median of 19% among those. Ten of them were among the 32 in oxides, and two among the five in Ge.", "definitions": "Strain and stress are positive in tension. The conventional cell's a lies along x and its b in the plane of x and y, and tensors are listed as xx, yy, zz, yz, xz and xy. The elastic dipole is minus the formation energy's slope in the strain, with the atoms' chemical potentials fixed. The relaxation volume is that energy's slope in the pressure, where 1 Å³ is 6.24 meV/GPa. It's the crystal's change of volume at a fixed number of sites. An atom's listed neighbours are only its nearest, and may leave out bonds that are over about a tenth longer. The barrier is the saddle's energy over the lowest form's, which needn't lie beside it, and leaves out the defect's formation. The migration dipole is the saddle's less the mean over the lowest form's orientations, and a positive migration volume means that pressure raises the barrier. Under biaxial strain the crystal is a film on the named plane with a free face, and under uniaxial stress a bar along the named direction with free sides, both by linear elasticity. Slopes are for the printed orientation under each equivalent plane or direction. The series takes at each sign the one that lowers the energy most, as if the defect could turn, and does so for the form and the saddle separately, so it gives the easiest copy of this hop, which needn't be enough for long-range travel. The barrier's slopes hold only while a strain splits the lowest form's orientations by less than kT.", "notes": ["This charge needn't be the stable one at a given Fermi level.", "All the methods share a supercell and k-point that needn't have the host's symmetry. Where an unpaired electron has nearly equal orbitals to choose from, that can pick one or turn the dipole."], "host_crystal": {"space_group": "Fm-3m", "a_b_c_Å": {"r²SCAN": [4.204, 4.204, 4.204], "HSE06": [4.202, 4.202, 4.202], "PBEsol": [4.215, 4.215, 4.215]}, "volume_per_atom_Å3": {"r²SCAN": 9.29, "HSE06": 9.27, "PBEsol": 9.36}, "bulk_modulus_GPa": {"r²SCAN": 167, "HSE06": 167, "PBEsol": 157}, "elastic_constants_in_r²SCAN_GPa": {"C11": 310, "C12": 95, "C44": 157}, "band_gap_eV": {"r²SCAN": 5.69, "HSE06": 6.55, "PBEsol": 4.62}, "gap_under_pressure_meV_per_GPa": {"r²SCAN": 61.2, "HSE06": 64.5, "PBEsol": 61.0}}, "lowest_form": {"charge": 0, "net_spin_μB": 2, "structure_in_r²SCAN": {"point_group_within_0.04_Å": "3m", "in_words": "One C has 1 O at 1.29 Å and 3 Mg at 2.06 Å, and lies 0.42 Å from a site of O, which in the perfect crystal has 6 neighbours at a mean 2.10 Å. One O lies between the sites, with 1 C at 1.29 Å and 3 Mg at 1.92 Å. The largest moments, in μB, are 1.02 on C and 0.40 on O.", "nearest_atoms_Å": ["O 0.37 -0.37 0.37", "C -0.37 0.37 -0.37", "Mg -0.13 0.13 2.15", "Mg -0.13 -2.15 -0.13", "Mg 2.15 0.13 -0.13", "Mg -2.41 0.16 -0.16", "Mg -0.16 2.41 -0.16", "Mg -0.16 0.16 -2.41"]}, "Bader_charges_and_volumes_in_r²SCAN": "C -0.33 e and 11.1 Å³; O -1.45 e and 9.9 Å³; the perfect host's Mg +1.74 e and 4.4 Å³; the perfect host's O -1.74 e and 14.1 Å³", "elastic_dipole_eV": {"r²SCAN": [18.7, 18.7, 18.7, -2.9, 2.9, -2.9], "HSE06": [18.7, 18.7, 18.7, -2.9, 2.9, -2.9], "PBEsol": [17.6, 17.6, 17.6, -2.5, 2.5, -2.5]}, "relaxation_volume_Å3": {"r²SCAN": 18.0, "HSE06": 17.9, "PBEsol": 17.9}}, "saddle": {"charge": 0, "net_spin_μB": 2, "structure_in_r²SCAN": {"point_group_within_0.04_Å": "mm2", "in_words": "One C lies between the sites, with 2 O at 1.83 Å and 2 Mg at 1.91 to 1.98 Å. The host's other largest moves are Mg by 0.51 Å, Mg by 0.40 Å, O by 0.35 Å and O by 0.34 Å. The largest moments, in μB, are 1.15 on C, 0.14 on O, 0.14 on O and 0.10 on Mg.", "nearest_atoms_Å": ["C 0.00 0.00 0.00", "O 0.00 1.18 -1.40", "O 0.00 -1.41 1.17", "Mg 0.00 1.35 1.34", "Mg 0.00 -1.40 -1.40"]}, "Bader_charges_and_volumes_in_r²SCAN": "C -0.59 e and 10.7 Å³", "elastic_dipole_eV": {"r²SCAN": [9.5, 24.6, 24.6, 4.5, 0.0, 0.0], "HSE06": [9.7, 24.2, 24.2, 4.5, 0.0, 0.0], "PBEsol": [8.3, 23.5, 23.5, 4.0, 0.0, 0.0]}, "relaxation_volume_Å3": {"r²SCAN": 18.8, "HSE06": 18.6, "PBEsol": 18.7}}, "hop": {"largest_moves_between_its_ends": "C by (0.5, 1.6, -1.6) Å", "barrier_eV": {"r²SCAN": 2.9, "HSE06": 3.12, "PBEsol": 2.71}, "migration_dipole_eV": {"r²SCAN": [-9.2, 5.9, 5.9, 4.5, 0.0, 0.0], "HSE06": [-9.0, 5.5, 5.5, 4.5, 0.0, 0.0], "PBEsol": [-9.2, 5.9, 5.9, 4.0, 0.0, 0.0]}, "migration_volume_Å3": {"r²SCAN": 0.9, "HSE06": 0.7, "PBEsol": 0.9}, "slopes_of_the_barrier": {"meV_per_%_of_biaxial_strain": {"(0 0 1), (0 1 0)": {"r²SCAN": 69, "HSE06": 70, "PBEsol": 70}, "(1 0 0)": {"r²SCAN": -175, "HSE06": -168, "PBEsol": -175}}, "meV_per_%_of_strain_under_uniaxial_stress": {"[1 1 0], [1 -1 0], [1 0 -1], [1 0 1]": {"r²SCAN": 33, "HSE06": 33, "PBEsol": 33}, "[0 1 1]": {"r²SCAN": -130, "HSE06": -127, "PBEsol": -124}, "[0 1 -1]": {"r²SCAN": -36, "HSE06": -33, "PBEsol": -40}}}, "classical_rates_with_an_assumed_prefactor_of_1e13_per_s": {"at_400_°C": {"log10_of_hops_per_s": {"r²SCAN": -8.7, "HSE06": -10.3, "PBEsol": -7.3}, "factor_at_1_GPa_of_pressure": {"r²SCAN": 0.91, "HSE06": 0.93, "PBEsol": 0.91}, "range_of_the_methods_in_decades": 3.0}}}, "agreement_of_the_methods": "Each of the defect's volumes and slopes has 3 methods. Of the 8 that aren't close to zero, they agree on every sign, and their range is a median 3% of the largest size.", "series_in_r²SCAN": {"hydrostatic_pressure": {"volume_change_%": [-1.5, 0.0, 1.5], "pressure_GPa": [2.58, 0.0, -2.42], "lowest_form": {"change_in_formation_energy_meV": [285, 0, -276], "mean_distance_from_C_to_its_1_nearest_O_Å": [1.288, 1.291, 1.294]}, "saddle": {"change_in_formation_energy_meV": [299, 0, -290], "mean_distance_from_C_to_its_2_nearest_O_Å": [1.818, 1.83, 1.841]}, "barrier_eV": [2.917, 2.904, 2.89]}, "biaxial_strain_on_(0 0 1)_unless_another_is_named": {"strain_%": [-2.0, -1.0, 0.0, 1.0, 2.0], "stress_GPa": [-7.88, -3.7, 0.0, 3.26, 6.12], "volume_change_per_unit_strain": 1.39, "lowest_form": {"change_in_formation_energy_meV": [484, 252, 0, -263, -528], "mean_distance_from_C_to_its_1_nearest_O_Å": [1.287, 1.289, 1.291, 1.294, 1.297]}, "saddle": {"plane": ["(0 0 1)", "(0 0 1)", null, "(1 0 0)", "(1 0 0)"], "change_in_formation_energy_meV": [303, 174, 0, -425, -831], "mean_distance_from_C_to_its_2_nearest_O_Å": [1.834, 1.83, 1.83, 1.861, 1.887]}, "barrier_eV": [2.723, 2.826, 2.904, 2.742, 2.6]}, "uniaxial_stress_along_[1 1 0]_unless_another_is_named": {"strain_%": [-1.0, 0.0, 1.0], "stress_GPa": [-3.4, 0.0, 3.19], "volume_change_per_unit_strain": 0.66, "lowest_form": {"direction": ["[1 1 0]", null, "[1 -1 0]"], "change_in_formation_energy_meV": [90, 0, -156], "mean_distance_from_C_to_its_1_nearest_O_Å": [1.29, 1.291, 1.292]}, "saddle": {"direction": ["[1 1 0]", null, "[0 1 1]"], "change_in_formation_energy_meV": [86, 0, -249], "mean_distance_from_C_to_its_2_nearest_O_Å": [1.829, 1.83, 1.834]}, "barrier_eV": [2.9, 2.904, 2.811]}}, "run_times": ["r²SCAN relaxation and search for lower states of the perfect supercell, in the DFT code (160 atoms): 104 s on 8 vCPUs (AMD EPYC).", "r²SCAN relaxation and search for lower states, in the DFT code (161 atoms): 267 s on 8 vCPUs (AMD EPYC).", "r²SCAN relaxations and searches for lower states under strain of the perfect supercell, in the DFT code, 6 runs (160 atoms): 140 to 279 s each on 8 vCPUs (AMD EPYC).", "r²SCAN relaxations and searches for lower states under strain, in the DFT code (161 atoms): 2,029 s on 8 vCPUs (Intel Xeon).", "r²SCAN saddle search and search for lower states, in the DFT code (161 atoms): 1,820 s on 8 vCPUs (AMD EPYC).", "r²SCAN saddle searches and searches for lower states under strain, in the DFT code (161 atoms): 3,426 s on 8 vCPUs (AMD EPYC).", "HSE06 relaxation and search for lower states of the perfect supercell, in the DFT code (160 atoms): 27 s on one H100.", "HSE06 relaxation and search for lower states, in the DFT code (161 atoms): 31 s on one H200.", "HSE06 saddle search and search for lower states, in the DFT code (161 atoms): 26 s on one H200.", "PBEsol relaxation and search for lower states of the perfect supercell, in the DFT code (160 atoms): 60 s on 8 vCPUs (AMD EPYC).", "PBEsol relaxation and search for lower states, in the DFT code (161 atoms): 222 s on 8 vCPUs (Intel Xeon).", "PBEsol saddle search and search for lower states, in the DFT code (161 atoms): 153 s on 8 vCPUs (AMD EPYC)."]}